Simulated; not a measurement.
{"formula": "Sm2Ti2O5S2", "space_group": "I4/mmm", "property": "band gap", "method": {"name": "HSE06, without phonons or spin–orbit coupling", "program": "our DFT code", "known_error": "In our tests on six semiconductors with 4f electrons in the core, HSE06's gap was narrower than the measured one, mostly an edge of absorption, by 0.35 eV on average and by up to 0.6."}, "notes": ["Real 4f levels can lie within the gap, and absorb light below it.", "Coordinates of k are in the reciprocal axes of the conventional cell.", "The remaining notes are on the crystal's structure and ground state.", "Sm is calculated as trivalent, with its 4f electrons held in the core, so their moment and levels are left out. Its PAW file is pslibrary's, regenerated with an added f projector that was set by agreement with VASP."], "values": {"band_gap_eV": 1.97, "gap_type": "direct", "valence_top_at": "Γ", "conduction_bottom_at": "Γ", "least_direct_gap_eV": 1.97}, "measured": ["Measured: band gap 2.0 eV (approximate value).", "Measured: band gap 2.0 eV.", "Measured: band gap 2.13 eV."], "structure": {"cell": {"a": 3.816, "c": 23.136}, "sites": [["Sm", "4e", 0, 0, 0.3344], ["Ti", "4e", 0, 0, 0.0776], ["O", "2a", 0, 0, 0], ["O", "8g", 0, 0.5, 0.0972], ["S", "4e", 0, 0, 0.2038]], "relaxed_in": "r²SCAN", "starting_structure": "a measured one from the Crystallography Open Database"}, "ground_state": {"method": "r²SCAN", "program": "our DFT code", "energy_above_hull_meV_per_atom": 0, "band_gap_eV": 1.15, "magnetic_order_without_4f_moments": "none"}, "notes_on_the_results": {"notes": ["The valence bands are as high at the zone-boundary point k = (0, 0, 1), to within 0.01 eV."]}, "run_times": {"this_property": ["Our DFT code, HSE06 single point with band energies (11 atoms, 147 k-points, bands at 1 k-point): 76 s on 16 vCPUs (AMD EPYC)."]}}